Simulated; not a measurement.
{"formula": "LaPdAuAl2", "space_group": "P4/nmm", "property": "orbital make-up of the electronic states", "method": {"name": "r²SCAN, with Löwdin's projections of the states", "program": "our DFT code", "known_error": "In our tests on 61 crystals, our DFT code and VASP agreed within 0.05 eV on a centre and 1 point on a share nine times in ten, but another choice of orbitals often changes a share by 10 to 60% of itself, and typically moves a centre by 0.1 eV, or by 0.3 for an early metal's d and 0.7 for a metal's p."}, "notes": ["Our DFT code projects the states on free atoms' orbitals, made orthogonal by Löwdin's method, and our own script averages over energy, so counts and shares are approximate.", "A shell's centre is the mean energy of the middle 80% of its filled states, over all its element's atoms, and its marks are the means around their 10% and 90% points. Its count includes its share of the bonds, so a formally empty shell has one too.", "Energies are from the Fermi level, and states are counted down to −12 eV, or −17 for La 5d and Al 3p. A shell may have gaps between its marks, so its centre is a mean and needn't be a level. Weight in a distant band can pull a mark far out, and the centre too.", "Densities of states are of both spins, and are converged to about 5%, except beside narrow peaks and in dips. Those at the Fermi level are averaged over about 0.1 eV, so beside a steep edge they take in its tail.", "The rest of the states lies in shells that aren't named, such as most elements' outer s, or in no orbital, as between the atoms. Most metals' empty p shells aren't projected on, so their neighbours' counts and shares take in part of that weight.", "The d shell of La is wide enough to take in part of the neighbours' states, so its weight in the filled states and at the Fermi level can be too high.", "The f shell of La is empty in the free atom, so its count is mixed in from other states, and its weight in the filled states and at the Fermi level depends much on the projection.", "These states are calculated without spin–orbit coupling, which would split Au 5d."], "values": {"filled_shells": {"La 5d": {"electrons_per_atom": 2.1, "centre_eV": -2.37, "lower_mark_eV": -6.3, "upper_mark_eV": -0.2}, "La 4f": {"electrons_per_atom": 0.2, "centre_eV": -1.93, "lower_mark_eV": -5.4, "upper_mark_eV": -0.2}, "Pd 4d": {"electrons_per_atom": 9.3, "centre_eV": -3.54, "lower_mark_eV": -4.8, "upper_mark_eV": -2.4}, "Au 5d": {"electrons_per_atom": 9.5, "centre_eV": -5.51, "lower_mark_eV": -6.4, "upper_mark_eV": -4.5}, "Al 3p": {"electrons_per_atom": 2.2, "centre_eV": -2.83, "lower_mark_eV": -6.5, "upper_mark_eV": -0.3}}, "states_at_the_fermi_level_per_eV_per_atom": 0.55, "mean_states_per_eV_per_atom_in_ranges_from_the_fermi_level": {"−1.5 to 0 eV": 0.52, "−0.3 to 0 eV": 0.62, "0 to 0.3 eV": 0.52, "0 to 1.5 eV": 0.45}, "shares_at_the_fermi_level_percent": {"Al 3p": 39, "La 5d": 34, "Pd 4d": 9, "Au 5d": 3, "La 4f": 3, "the rest": 12}, "states_at_the_fermi_level_per_eV_per_atom_of_its_element": {"La 5d": 0.95, "La 4f": 0.075, "Pd 4d": 0.25, "Au 5d": 0.081, "Al 3p": 0.54}}, "structure": {"origin_choice": 2, "cell": {"a": 4.426, "c": 10.33}, "sites": [["La", "2c", 0.25, 0.25, 0.2475], ["Pd", "2a", 0.75, 0.25, 0], ["Au", "2c", 0.25, 0.25, 0.6349], ["Al", "2b", 0.75, 0.25, 0.5], ["Al", "2c", 0.25, 0.25, 0.8843]], "relaxed_in": "r²SCAN", "starting_structure": "a calculated one from the Open Quantum Materials Database"}, "ground_state": {"method": "r²SCAN", "program": "our DFT code", "energy_above_hull_meV_per_atom": 0, "magnetic_order": "none"}, "notes_on_the_results": {"notes": ["Within 1.5 eV of the Fermi level the density of states, per eV and atom and averaged over about 0.1 eV, is highest (0.63) at −0.10 eV. Within 1.5 eV of the Fermi level it is lowest (0.36) at +1.20 eV."]}, "run_times": {"this_property": ["Our DFT code, r²SCAN single point with density of states (10 atoms, 256 k-points, 1,575-point k-mesh for the density of states): 12 s on 16 vCPUs (AMD EPYC)."]}}